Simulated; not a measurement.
{"formula": "PbZrO3", "space_group": "Pbam", "property": "a dopant's or impurity's charge states, levels and formation energy", "of": {"defect": "K on Zr's site"}, "series": ["Guests on Zr's site in PbZrO3 (Pbam)", "K on Zr's site in different crystals"], "results": {"r²SCAN": {"method": {"name": "r²SCAN supercell at one k-point, searched from several starting structures in PBEsol, corrected for its size, and set against HSE06's band edges, with the energies of the states that are stable or nearly so from a larger supercell of 160 atoms", "program": "VASP 6.6.1 for the supercells and the alignment of the band edges, and our DFT code for the host's permittivities, gap in HSE06 and competing phases, with our own scripts for the search, the relaxations and the size correction", "known_error": "As it's run here, against 16 measured levels of s and p elements on a site (12 in Si or Ge), this method was 0.09 eV off on average, or 7% of the gap (34% at worst), where guessing mid-gap is 31% off. That passed our mark. It gave no value for 2 more. The tests of the method as it's run here weren't blind: the calculation, and our rules for which values count, were refined after results on those cases had been seen, though nothing was fitted to them. Formation energies were checked only for 8 interstitial 3d metals in Si, and were 0.43 eV (16%) from measured ones on average, and mostly too low.", "formation_energies": "They are VASP's, all lowered by 0.08 eV, which is our DFT code's difference from it on single points at a charge of −3, each with its own elements. That is because VASP's PAW files here are lighter. At a charge of +3 the shifted energy still lies about 0.15 eV above our DFT code's."}, "values": {"host_band_gap_in_HSE06_eV": 3.85, "stable_charges": null, "transition_levels": [{"charges": "+3/+1", "above_valence_band_eV": 0.66, "below_conduction_band_eV": 3.2}, {"charges": "+1/0", "above_valence_band_eV": null, "below_conduction_band_eV": null}, {"charges": "0/-3", "above_valence_band_eV": null, "below_conduction_band_eV": null}], "formation_energy_with_fermi_level_at_valence_band_top_eV": {"+3": 1.98, "+2": 2.93, "+1": 3.29, "0": null, "-1": 4.92, "-3": 6.51}, "formation_energy_with_fermi_level_in_mid_gap_eV": 0.72, "growth_for_these_energies": {"favours_the_defect": "most", "chemical_potentials_from_elements_at_0_K_eV": {"K": -2.17, "Zr": -9.04}, "in_equilibrium_with": ["the phases into which the crystal would decompose, in its place", "O₂ gas at 1000 K and 1 bar", "solid K₄Zr₅O₁₂ from the Materials Project", "solid ZrO₂ from the Materials Project"]}, "unpaired_electrons": {"+3": 0, "+1": 0, "0": 1, "-3": 0}}, "bader_charges": {"method": "Bader's partition of r²SCAN's density in our DFT code, on VASP's structures and spins, in units of e. They are usually much smaller than formal charges.", "by_the_cell's_charge": {"+3": {"guest": 0.82, "atom_that_it_replaces": 2.67, "nearest_neighbours": [{"element": "O", "count": 6, "mean_charge": -1.22, "in_the_perfect_crystal": -1.35}]}, "+1": {"guest": 0.81, "atom_that_it_replaces": 2.67, "nearest_neighbours": [{"element": "O", "count": 6, "mean_charge": -1.23, "in_the_perfect_crystal": -1.35}]}, "−3": {"guest": 0.79, "atom_that_it_replaces": 2.67, "nearest_neighbours": [{"element": "O", "count": 6, "mean_charge": -1.3, "in_the_perfect_crystal": -1.35}]}}}, "second_code": {"method": "Our DFT code repeated the stable states in r²SCAN as single points on VASP's structures and spins, with its own PAW files and its own energies of the elements. It then searched each for a lower electronic state, with the spin free and the atoms held. The structures, the band edges, any change in a larger supercell and any hydrogen-like estimate are taken from the first calculation, so those aren't checked.", "levels_above_valence_band": {"(+3/+1)": {"VASP_eV": 0.66, "dft_eV": 0.69, "difference_as_percent_of_the_gap": 1.0}}, "formation_energy_from_the_elements_in_mid_gap": {"VASP_eV": 7.68, "dft_eV": 7.6, "difference_as_percent": -1.0}, "search_by_charge": {"+3": "It found no state more than 0.05 eV lower.", "+1": "It found no state more than 0.05 eV lower.", "−3": "It found no state more than 0.05 eV lower."}}}, "HSE06": {"method": {"name": "HSE06 supercell at one k-point, with the atoms relaxed from where r²SCAN left them after a search in PBEsol, and corrected for its size, with r²SCAN's changes of energy in a larger supercell of 160 atoms", "program": "Our DFT code, after the semilocal runs in VASP 6.6.1, with our own scripts for the search, the relaxations and the size correction", "known_error": "As it's run here, against 18 measured levels of s and p elements on a site (13 in Si or Ge), this method was 0.08 eV off on average, or 9% of the gap (36% at worst), and mostly too high, where guessing mid-gap is 32% off. That passed our mark. The tests of the method as it's run here weren't blind: the calculation, and our rules for which values count, were refined after results on those cases had been seen, though nothing was fitted to them."}, "values": {"host_band_gap_eV": 3.93, "stable_charges": null, "transition_levels": [{"charges": "+3/-1", "above_valence_band_eV": null, "below_conduction_band_eV": null}, {"charges": "-1/-3", "above_valence_band_eV": 0.91, "below_conduction_band_eV": 3.02}]}}, "DD-RSH-CAM": {"method": {"name": "DD-RSH-CAM supercell at one k-point, with the atoms relaxed from where r²SCAN left them after a search in PBEsol, and corrected for its size, with r²SCAN's changes of energy in a larger supercell of 160 atoms", "program": "Our DFT code, after the semilocal runs in VASP 6.6.1, with our own scripts for the search, the relaxations and the size correction", "known_error": "As it's run here, against 16 measured levels of s and p elements on a site (13 in Si or Ge), this method was 0.10 eV off on average, or 10% of the gap (42% at worst), and mostly too high, where guessing mid-gap is 31% off. That passed our mark. It gave no value for 2 more. The tests of the method as it's run here weren't blind: the calculation, and our rules for which values count, were refined after results on those cases had been seen, though nothing was fitted to them."}, "values": {"stable_charges": null, "transition_levels": null}}}, "formation_energy_from_the_elements_in_mid_gap": {"about": "The guest comes from its element at 0 K, and any atom that it replaces returns to its own, so no compound limits their chemical potentials. The Fermi level is in the middle of HSE06's gap, and each method has its own lowest charge there. The elements have r²SCAN's structures and magnetic orders in each method, but for weak moments and moves worth under 0.05 eV, and any change that r²SCAN found in a larger supercell is added in each. Unless it's noted otherwise, the r²SCAN and rev-vdW-DF2 values are VASP's, shifted by our DFT code's difference from it on single points in r²SCAN. The HSE06 value comes from the same code and supercells as its levels, with no dispersion forces. The rev-vdW-DF2 value comes from single points in VASP on r²SCAN's structures and spins, at each charge within 0.5 eV of the lowest in r²SCAN. HSE06's and rev-vdW-DF2's formation energies haven't been checked against measurements. HSE06's value rests on elemental Zr, and a hybrid is poorly suited to a metal with partly filled d bands.", "r²SCAN": {"program": "VASP, shifted towards our DFT code", "charge": -3, "energy_eV": 7.6}, "HSE06": {"program": "our DFT code", "charge": -3, "energy_eV": 7.64, "by_charge_with_fermi_level_at_valence_band_top_eV": {"−1": 11.72, "−3": 13.53}}, "rev-vdW-DF2": {"program": "VASP, shifted towards our DFT code", "charge": -3, "energy_eV": 7.01}, "agreement": {"on_the_sign": "they agree", "spread_eV": 0.63, "spread_as_percent_of_the_mean_size": 8}}, "explaining_quantities": {"about": "These are for the first supercell, and the charges that came out stable, except those whose energy is only an estimate. Each functional relaxes from the last one's structure, and stops once it's predicted to gain under 8 meV more (16 in r²SCAN, after its first step), so distances may be a few hundredths of an Å off its own minimum, or still the last one's. One k-point can split bonds that should be equal, by as much as 6% for a soft centre in a narrow gap, and so a splitting of that size doesn't show a real distortion. A guest's move off its site may be false too. Orbitals are Kohn–Sham ones at the supercell's one k-point, which misses the band edges, and count from that functional's own valence-band top with no correction for the cell's charge, so they aren't transition levels. The nearest atoms needn't all be bonded.", "host_band_edges_on_r²SCAN's_structure_with_the_mean_potentials_aligned": {"r²SCAN": {"valence_band_top_eV": 0.0, "conduction_band_bottom_eV": 3.27}, "HSE06": {"valence_band_top_eV": -0.44, "conduction_band_bottom_eV": 3.41}}, "host_static_permittivity_in_r²SCAN_principal_values": [45.6, 101.4, 156.6], "r²SCAN": {"moments_and_shares": "within VASP's atomic spheres", "nearest_atoms_of_the_replaced_atom_Å": {"O": [2.05, 2.06, 2.1, 2.11, 2.16, 2.21]}, "by_charge": {"+3": {"is_settled": false, "nearest_atoms_Å": {"O": [2.52, 2.52, 2.57, 2.58, 2.65, 2.68]}, "guest_off_its_site_Å": 0.38, "largest_move_of_a_host_atom_Å": 1.11, "the_cell's_moment_μB": 0, "highest_filled_orbital": {"eV": 0.06, "percent_on_the_guest": 0}, "lowest_empty_orbital": {"eV": 1.33, "percent_on_the_guest": 0}}, "+1": {"is_settled": false, "nearest_atoms_Å": {"O": [2.41, 2.48, 2.48, 2.53, 2.63, 2.69]}, "guest_off_its_site_Å": 0.34, "largest_move_of_a_host_atom_Å": 1.1, "the_cell's_moment_μB": 0, "highest_filled_orbital": {"eV": 0.01, "percent_on_the_guest": 0}, "lowest_empty_orbital": {"eV": 1.54, "percent_on_the_guest": 0}}, "-3": {"is_settled": false, "nearest_atoms_Å": {"O": [2.39, 2.39, 2.4, 2.53, 2.58]}, "guest_off_its_site_Å": 0.31, "largest_move_of_a_host_atom_Å": 0.7, "the_cell's_moment_μB": 0, "highest_filled_orbital": {"eV": 0.03, "percent_on_the_guest": 0}, "lowest_empty_orbital": {"eV": 3.85, "percent_on_the_guest": 1}}}}, "HSE06": {"moments_and_shares": "Hirshfeld's and Voronoi's, in our DFT code", "nearest_atoms_of_the_replaced_atom_Å": {"O": [2.03, 2.05, 2.09, 2.11, 2.16, 2.22]}, "by_charge": {"+3": {"is_settled": false, "nearest_atoms_Å": {"O": [2.6, 2.6, 2.67, 2.7]}, "guest_off_its_site_Å": 0.38, "largest_move_of_a_host_atom_Å": 1.16, "the_cell's_moment_μB": 0, "highest_filled_orbital": {"eV": 0.0, "percent_on_the_guest": 0}, "lowest_empty_orbital": {"eV": 2.39, "percent_on_the_guest": 0}}, "-1": {"is_settled": false, "nearest_atoms_Å": {"O": [2.49, 2.5, 2.67, 2.89]}, "guest_off_its_site_Å": 0.59, "largest_move_of_a_host_atom_Å": 2.36, "the_cell's_moment_μB": 0, "highest_filled_orbital": {"eV": 0.05, "percent_on_the_guest": 0}, "lowest_empty_orbital": {"eV": 4.4, "percent_on_the_guest": 4}}, "-3": {"is_settled": false, "nearest_atoms_Å": {"O": [2.38, 2.4, 2.4, 2.55, 2.6]}, "guest_off_its_site_Å": 0.32, "largest_move_of_a_host_atom_Å": 0.72, "the_cell's_moment_μB": 0, "highest_filled_orbital": {"eV": -0.07, "percent_on_the_guest": 0}, "lowest_empty_orbital": {"eV": 4.52, "percent_on_the_guest": 1}}}}}, "structure": {"host": {"relaxed_in": "r²SCAN", "relaxed_by": "our DFT code", "cell": {"a": 5.916, "b": 11.826, "c": 8.22}, "sites": [["Pb", "4g", 0.2027, 0.1301, 0], ["Pb", "4h", 0.1936, 0.1242, 0.5], ["Zr", "8i", 0.2397, 0.3762, 0.2504], ["O", "4e", 0, 0, 0.2963], ["O", "4f", 0, 0.5, 0.2687], ["O", "4g", 0.1987, 0.9032, 0], ["O", "4h", 0.2235, 0.8446, 0.5], ["O", "8i", 0.0328, 0.2382, 0.2205]], "starting_structure": "a measured one from the Crystallography Open Database"}, "defect_in_r²SCAN": {"supercell_vectors_Å": [[-5.916, 0.0, 8.22], [5.916, 0.0, 8.22], [0.0, 11.826, 0.0]], "the_16_nearest_atoms_from_the_guest_by_charge_Å": {"+3, not settled": [["O", -0.7, -2.42, -0.05], ["O", 0.89, 0.52, -2.3], ["O", 1.95, 1.6, 0.52], ["O", -0.94, 2.17, 1.03], ["O", 0.63, -1.05, 2.35], ["O", 2.3, -1.35, -0.17], ["Pb", -2.77, -0.18, -2.01], ["Pb", 2.92, -0.2, 1.84], ["Pb", -2.8, 0.05, 2.08], ["Pb", 0.62, 2.87, -2.01], ["Pb", 0.01, -3.05, 1.85], ["Pb", 0.88, 2.9, 1.88], ["Pb", 3.05, -0.09, -1.97], ["Pb", 0.2, -2.99, -2.11], ["Zr", -2.52, 3.05, 0.07], ["O", -3.8, -1.42, -0.23]], "+1, not settled": [["O", -0.79, -2.28, -0.14], ["O", -0.84, 2.18, 0.83], ["O", 0.79, 0.42, -2.32], ["O", 1.98, 1.51, 0.47], ["O", 0.61, -1.17, 2.28], ["O", 2.27, -1.41, -0.24], ["Pb", 2.92, -0.27, 1.77], ["Pb", -2.81, -0.19, -2.05], ["Pb", 0.92, 2.89, 1.78], ["Pb", -0.04, -3.12, 1.71], ["Pb", 0.63, 2.83, -2.08], ["Pb", -2.89, -0.04, 2.1], ["Pb", 2.99, -0.13, -2.06], ["Pb", 0.17, -3.02, -2.13], ["Zr", -2.55, 2.94, 0.04], ["O", -3.86, 1.29, 0.28]], "-3, not settled": [["O", -0.89, -2.21, 0.12], ["O", -1.4, 1.68, 0.98], ["O", 0.84, 0.57, -2.17], ["O", 1.77, 1.68, 0.67], ["O", 0.57, -0.56, 2.41], ["O", 2.24, -1.28, -0.05], ["Pb", 2.8, -0.06, 1.95], ["Pb", 0.55, 2.92, -1.83], ["Pb", 2.97, -0.06, -1.89], ["Pb", -2.96, -0.11, -1.92], ["Pb", 0.37, 2.76, 2.16], ["Pb", 0.05, -2.84, 2.11], ["Pb", 0.05, -3.02, -1.85], ["Pb", -2.85, 0.11, 2.14], ["Zr", 0.24, -0.04, -3.99], ["Zr", -2.67, 3.0, 0.24]]}}}, "notes": {"on all the methods": ["The perfect crystal gains by a distortion that a defect or a carrier set off in another calculation, so it is probably unstable at 0 K. These numbers count from the undistorted form, and a state whose cell has taken up that distortion comes out too low.", "Charges from +3 to −3 were calculated, in a supercell of 80 atoms whose images lie 10.1 Å apart. There, at one mean-value k-point, away from Γ, VASP relaxed 158 defect structures with PBEsol, and then, with r²SCAN, the best at each charge that the defect held. A relaxation stops, often at its first step in the second functional, once it is predicted to gain under 4 meV more in the first or 8 meV in the second (16 after its first step), and that gain is counted. One that runs out of steps may have up to 50 meV left. The size correction (after Kumagai and Oba) uses a static permittivity of 46 to 157 by axis. Of the structures in PBEsol, 76 began from random distortions, at charges of +3, +2, +1, 0, −1, −2 and −3, and eleven of these came to no usable end. Where PBEsol left other forms near the best there, the lowest few were relaxed in r²SCAN too. That stage found no clearly lower state that is counted. Since the first supercell's size can decide between close structures, two more of them, at charges of +1 and −1, were relaxed in r²SCAN in a larger one too. So was one that came of relaxing a winner's structure at a nearby charge in the first supercell, at a charge of +2. For the charge +1 such a structure lies 0.25 eV (7% of HSE06's gap) below the earlier choice there, and 0.11 eV above it in the first supercell. It takes that one's place in both cells. Of those, one gave no usable comparison. A structure that was replaced didn't go on to the hybrids, in which it could be the lower.", "Every value leaves out spin–orbit coupling, which in r²SCAN narrows the host's gap by 0.29 eV (9%).", "The host was relaxed with its symmetry kept. On a coarser k-mesh that both codes took, VASP's gap with the supercell's PAW files differs from our DFT code's in HSE06 by +0.016 eV (+0.4%), and in DD-RSH-CAM by +0.048 eV (+1.1%). The conduction-band bottom is set by our DFT code's gap, so depths below it from VASP's cells would change by as much against VASP's own.", "DD-RSH-CAM's share of exact exchange comes from the electronic permittivity in r²SCAN, and wasn't made self-consistent. Fitted to the screening in the random-phase approximation on r²SCAN's bands, its inverse range is 1.36 Å⁻¹.", "The search can still miss a lower structure. In 91 settled defects of a random sample, twelve further random starting structures at each charge that they held lowered the least energy at some Fermi level by over 0.1 eV in 11, in r²SCAN's first supercell. The median of those falls was 0.4 eV (17% of the gap), and the largest 1.9 eV. Counting unstable charges too, 27 of 424 states fell by over 0.1 eV. This record's values include no such further random structures.", "To scale any error here, 0.1 eV is 2.6% of this crystal's gap in HSE06. The tests and other runs of ours that the methods' notes cite mostly used earlier builds of the programs."], "on r²SCAN": ["Aligned by the mean electrostatic potential, HSE06's valence-band top lies 0.45 eV below r²SCAN's, and its conduction-band bottom 0.14 eV above r²SCAN's, whose gap is 3.27 eV with the supercell's settings. Unless it is said below, a deep level stays put while those edges move, so its depth changes by that edge's shift.", "With r²SCAN, VASP also relaxed the states that are stable or nearly so in a larger supercell, of 160 atoms whose images lie 14.4 Å apart, and corrected them likewise. That changed their energies by +0.70 eV at +3, +0.09 eV at +1, +0.01 eV at 0, −0.01 eV at −1, −0.09 eV at −2, −0.08 eV at −2 with the hole trapped and −0.20 eV at −3. One more state was run in that cell, but at a charge of +2, a carrier that was held in the first cell didn't stay localised there by our test, which can be too strict, so its energy is less sure. The results include those changes, while the structures and the relaxation that follows a capture are the first cell's. Any other charge takes the change of the nearest one that was repeated without a trapped carrier, or of that one's earlier structure where the larger cell chose another. Counting from the valence-band top, and with the structures that the larger cell chose, the first cell alone gave (+3/−3) at 0.90 eV. Not all of that is settled. A still larger cell might move (+3/+1) and the formation energy by up to as much again, either way.", "The level (+3/+1) takes more than one electron at once (negative U), and there the charge +2 lies 0.29 eV higher.", "At a charge of −3, it has 6 O at 2.39 to 2.58 Å, where Zr had 6 O at 2.04 to 2.21 Å, and lies 0.3 Å off the site, and 2 O atoms have moved 0.6 to 0.7 Å away from the defect's site. At a charge of +1, it has 6 O at 2.41 to 2.69 Å, where Zr had 6 O at 2.04 to 2.21 Å, and lies 0.3 Å off the site, and one O atom has moved 1.1 Å off its site. At a charge of +3, it has 6 O at 2.52 to 2.68 Å, where Zr had 6 O at 2.04 to 2.21 Å, and lies 0.4 Å off the site, and one O atom has moved 1.1 Å away from the defect's site.", "At a charge of −1 it or the atoms near it can rearrange, but the best such structure that was found misses being stable by 0.02 eV where it comes nearest: it has 6 O at 2.45 to 2.87 Å, where Zr had 6 O at 2.04 to 2.21 Å, and lies 0.6 Å off the site, and one O atom has moved 2.3 Å off its site, and two O have formed a bond of 1.48 Å.", "These energies put the crystal 34 meV per atom above its competing phases of other formulas, so it is taken as level with them, which narrows the chemical potentials' range or fixes them.", "At a charge of +1 the defect can capture an electron from the conduction-band bottom, which frees 2.85 eV. Its luminescence isn't settled, since its level (+1/0) turns on whether one of its orbitals moves with a band edge, which is in doubt, so these numbers are only for information. The atoms then rearrange, by 19.3 amu^½ Å in mass-weighted distance, and give 1.29 eV to phonons, so the emission peaks at 1.56 eV. Of that relaxation, 0.22 eV is the correction for the cell's size, mostly for the ions' polarisation beyond it. The motion and its forces are only those within the cell. An atom moves by 1.5 Å or more, even to the nearest copy of the final structure. By the forces that set off that motion, the phonons' mean energy is 45 meV, and so the Huang–Rhys factor is 29. That makes the band 0.56 eV wide at half its height in the cold, and 0.68 eV at 300 K. The two states' parabolas cross 0.47 eV up, which is the classical barrier to capture without light. Any error in HSE06's gap passes into these energies. This capture is at the level (+1/0), 1.01 eV above the valence-band top and 2.85 eV below the conduction-band bottom. That isn't among the levels above, since the state at a charge of 0 misses being stable by 0.20 eV where it comes nearest. In that state, with one unpaired electron and 42% of the atoms' spin on two O, it has 6 O at 2.45 to 2.88 Å, where Zr had 6 O at 2.04 to 2.21 Å, and lies 0.6 Å off the site, and one O atom has moved 2.3 Å off its site, and two O have formed a bond of 1.43 Å.", "At a charge of +3 and +1 at least one starting structure didn't settle, or moved atoms too far out for this cell, and is left out. At a charge of 0 the search's last stage found a form 0.3 eV lower in PBEsol. It isn't counted, since it moved atoms too far out for this cell, may have distorted the crystal as a whole, or didn't settle in r²SCAN, so such a state isn't ruled out, and the energy and levels at that charge may be off by as much.", "At a charge of 0 a lower form was found that couldn't be counted, so its energy and levels aren't settled.", "These numbers aren't settled, and are only for information. The charges that came out stable are +3, +1 and −3. With the Fermi level at the valence-band top, the formation energy came out at 4.30 eV at a charge of 0. Counted from the valence-band top, the runs put the level (+1/−3) at 0.80 eV.", "With the Fermi level at the valence-band top, the formation energy is 5.87 eV at a charge of −2. By these runs that charge is never stable.", "O₂ is taken as no richer than at 1000 K and 1 bar, and all else is at 0 K. With the Fermi level less than 1.69 eV below the conduction-band bottom its energy is below zero, so it would form until it had pushed the Fermi level back.", "The supercell's shape and volume were held, and the strain around this K reaches its images, so the formation energies may be too high or too low.", "In such a compound of Pb, HSE06's gap may be too wide as well as too narrow, and the levels' depths err with it. The edges' error also passes into the formation energies of charged states, and of those with a shallow or localised carrier.", "The chemical potentials rest on energies at 0 K in r²SCAN, by our DFT code, of the elements, the host and any competing phases, each relaxed within its symmetry and searched for lower magnetic states in small cells. Those phases were picked from lists of known and predicted crystals by earlier calculations and learned potentials' estimates, so one may have been missed. Unmeasured cells that seem to be only the host with a little of the guest weren't counted.", "Between the charges +3 and +1 this K's Bader charge changes by only 0.01 e, so the carriers that make that difference probably lie mostly on the host's atoms.", "Between the charges +1 and −3 this K's Bader charge changes by only 0.02 e, so the carriers that make that difference probably lie mostly on the host's atoms.", "This K has no valence electron left to give once the defect's charge is −3, so at +1 and +3 the further holes are on the host's atoms.", "Only the nearest neighbours are listed, so longer bonds may be left out."], "on HSE06": ["Our DFT code then relaxed the perfect cell and eight of the defect's structures in HSE06, on the same lattice. The perfect cell's atoms moved by up to 0.05 Å, which gained 0.08 eV, and the defect's structures were given the same moves beforehand. The valence-band top and the gap of 3.92 eV are HSE06's by our DFT code for the crystal's own cell, whose atoms were relaxed likewise, but on a k-mesh and with its symmetry kept. That widened the gap by 0.07 eV.", "The study in r²SCAN has these doubts. At a charge of 0 a lower form was found that couldn't be counted, so its energy and levels aren't settled. The hybrid started only from its structures, so a level beside a charge of 0 isn't settled here either.", "At each structure's end our DFT code searched for a lower electronic state, with the net spin free. The atoms were held in that search, so it can miss a state that is lower only once they have moved. For the states that count it found none more than 0.03 eV lower.", "With r²SCAN, VASP also relaxed the states that are stable or nearly so in a larger supercell, of 160 atoms whose images lie 14.4 Å apart, and corrected them likewise. That changed their energies by +0.70 eV at +3, +0.09 eV at +1, +0.01 eV at 0, −0.01 eV at −1, −0.08 eV at −2 and −0.20 eV at −3. One more state was run in that cell, but at a charge of +2, a carrier that was held in the first cell didn't stay localised there by our test, which can be too strict, so its energy is less sure. HSE06 wasn't run in that cell, and its energies at those charges are given the same changes. A still larger cell might move a level by up to as much again, either way. Any other charge takes the change of the nearest one that was repeated without a trapped carrier, or of that one's earlier structure where the larger cell chose another. Where its own hole is spread and not trapped, that state takes the change of the one without it.", "As the Fermi level rises through the gap, the defect's charge seems to go from +3 to −1, then −3. (+3/−1) isn't settled, and came out 0.65 eV above the valence-band top and 3.28 eV below the conduction-band bottom. It takes more than one electron at once (negative U), and there the charge +2 lies 0.42 eV higher, +1 lies 0.04 eV higher and 0 lies 0.08 eV higher. (−1/−3) lies 0.91 eV above the valence-band top and 3.02 eV below the conduction-band bottom. It takes more than one electron at once (negative U), and there the charge −2 lies 0.51 eV higher.", "Counting from the valence-band top, the study from r²SCAN's energies, in HSE06's gap of 3.85 eV on r²SCAN's structure, has (+3/+1) at 0.66 eV; (+1/−3) at 0.80 eV. Not all of that study's levels are settled.", "At a charge of −3, it has 6 O at 2.38 to 2.60 Å, where Zr had 6 O at 2.03 to 2.23 Å, and lies 0.3 Å off the site, and 2 O atoms have moved 0.6 to 0.7 Å away from the defect's site.", "At a charge of +1 it can rearrange, but the best such structure that was found misses being stable by 0.04 eV where it comes nearest: it has 6 O at 2.41 to 2.73 Å, where Zr had 6 O at 2.03 to 2.23 Å, and lies 0.4 Å off the site, and one O atom has moved 1.1 Å off its site.", "The defect's own relaxation in HSE06 gained 0.21 eV at +3, 0.14 eV at +2, 0.09 eV at +1, 0.23 eV at 0, 0.09 eV at −1, 0.09 eV at −2 and 0.06 eV at −3.", "The following capture's numbers are only for information, and aren't settled, since one of its two states isn't counted as stable. At a charge of +3 the defect can capture an electron from the conduction-band bottom, which frees 2.86 eV. The atoms then move, by 4.2 amu^½ Å in mass-weighted distance, and give 1.19 eV to phonons, so the emission peaks at 1.67 eV. Of that relaxation, 0.13 eV is the correction for the cell's size, mostly for the ions' polarisation beyond it. The motion and its forces are only those within the cell. By the forces that set off that motion, the phonons' mean energy is 43 meV, and so the Huang–Rhys factor is 28. That makes the band 0.53 eV wide at half its height in the cold, and 0.64 eV at 300 K. The two states' parabolas cross 0.59 eV up, which is the classical barrier to capture without light. Any error in HSE06's gap passes into these energies. This capture is at the level (+3/+2), 1.07 eV above the valence-band top and 2.86 eV below the conduction-band bottom. That isn't among the levels above, since the state at a charge of +2 misses being stable by 0.42 eV where it comes nearest. In that state, with one unpaired electron and 77% of the atoms' spin on one Pb and three O, it has 6 O at 2.51 to 2.73 Å, where Zr had 6 O at 2.03 to 2.23 Å, and lies 0.4 Å off the site, and one O atom has moved 1.2 Å away from the defect's site.", "At a charge of +3 and +1 at least one starting structure didn't settle, or moved atoms too far out for this cell, and is left out. At a charge of 0 the search's last stage found a form 0.3 eV lower in PBEsol. It isn't counted, since it moved atoms too far out for this cell, may have distorted the crystal as a whole, or didn't settle in r²SCAN, so such a state isn't ruled out, and the energy and levels at that charge may be off by as much.", "In such a compound of Pb, HSE06's gap may be too wide as well as too narrow, and the levels' depths err with it.", "This K has no valence electron left to give once the defect's charge is −3, so at −1 and +3 the further holes are on the host's atoms.", "Only the nearest neighbours are listed, so longer bonds may be left out."], "on DD-RSH-CAM": ["Our DFT code then relaxed the perfect cell and eight of the defect's structures in DD-RSH-CAM, on the same lattice. The perfect cell's atoms moved by up to 0.17 Å, which gained 0.35 eV, and the defect's structures were given the same moves beforehand. The valence-band top and the gap of 4.42 eV are DD-RSH-CAM's by our DFT code for the crystal's own cell, whose atoms were relaxed likewise, but on a k-mesh and with its symmetry kept. That widened the gap by 0.08 eV. DD-RSH-CAM's share of exact exchange falls from 100% at short range to 18% at long range, which is the inverse of the crystal's electronic permittivity, and is half way between at 0.4 Å. Where a band edge is made of d levels whose shell isn't full, DD-RSH-CAM's gap can be far too wide: by 1 to 3 eV in the monoxides from MnO to NiO (Liu et al., 2020, J. Phys.: Condens. Matter 32, 015502). In our tests it is 0.7 eV too wide in TiO₂, whose shell is empty, and in LiCoO₂, whose cobalt has no moment, it is 6.5 eV where HSE06 gives 4.2.", "At each structure's end our DFT code searched for a lower electronic state, with the net spin free. The atoms were held in that search, so it can miss a state that is lower only once they have moved. For the states that count it found none more than 0.03 eV lower.", "With r²SCAN, VASP also relaxed the states that are stable or nearly so in a larger supercell, of 160 atoms whose images lie 14.4 Å apart, and corrected them likewise. That changed their energies by +0.70 eV at +3, +0.09 eV at +1, +0.01 eV at 0, −0.01 eV at −1, −0.08 eV at −2 and −0.20 eV at −3. One more state was run in that cell, but at a charge of +2, a carrier that was held in the first cell didn't stay localised there by our test, which can be too strict, so its energy is less sure. DD-RSH-CAM wasn't run in that cell, and its energies at those charges are given the same changes. A still larger cell might move a level by up to as much again, either way. Any other charge takes the change of the nearest one that was repeated without a trapped carrier, or of that one's earlier structure where the larger cell chose another. Where its own hole is spread and not trapped, that state takes the change of the one without it.", "Its levels in DD-RSH-CAM aren't settled, since not every run finished soundly.", "Counting from the valence-band top, the study from r²SCAN's energies, in HSE06's gap of 3.9 eV, has (+3/+1) at 0.66 eV; (+1/−3) at 0.80 eV. That puts (+3/+1) 3.20 eV and (+1/−3) 3.05 eV below HSE06's conduction-band bottom. Not all of that study's levels are settled.", "These further numbers aren't settled. States at a charge of +3 and +2 aren't counted, since in the hybrid even the atoms far from the defect moved a long way. If they are counted, then by DD-RSH-CAM's own states, at +3, +2, +1, 0, −1, −2 and −3, (+3/0) lies 0.88 eV above the valence-band top, the metastable (−2/−3) lies 0.89 eV above the valence-band top, (0/−1) lies 1.01 eV above the valence-band top, (−1/−3) lies 1.32 eV above the valence-band top and the uncounted state at a charge of +2 misses being stable by 0.49 eV."]}, "run_times": ["HSE06 single point, with a search for lower states, in our DFT code (80 atoms): 17 s on one H100.", "HSE06 relaxation, with a search for lower states, in our DFT code (80 atoms): 17 s on one H200.", "HSE06 band edges of the host in our DFT code (40 atoms): 43 s on 16 vCPUs (AMD EPYC).", "HSE06 relaxation of the host's own cell in our DFT code (40 atoms): 519 s on 8 vCPUs (Intel Xeon).", "HSE06 band edges of the host in our DFT code (40 atoms): 272 s on 8 vCPUs (Intel Xeon).", "HSE06 relaxation, with a search for lower states, in our DFT code, 8 runs (80 atoms): 781 to 3,882 s each on 8 vCPUs (AMD EPYC, Intel Xeon).", "DD-RSH-CAM single point, with a search for lower states, in our DFT code (80 atoms): 790 s on 8 vCPUs (AMD EPYC).", "DD-RSH-CAM relaxation, with a search for lower states, in our DFT code, 9 runs (80 atoms): 965 to 9,631 s each on 8 vCPUs (AMD EPYC, Intel Xeon).", "DD-RSH-CAM band edges of the host in our DFT code (40 atoms): 105 s on 16 vCPUs (AMD EPYC).", "DD-RSH-CAM relaxation of the host's own cell in our DFT code (40 atoms): 431 s on 8 vCPUs (AMD EPYC).", "DD-RSH-CAM band edges of the host in our DFT code (40 atoms): 444 s on 8 vCPUs (Intel Xeon).", "HSE06 single point, with a search for lower states, in our DFT code (80 atoms): 1,001 s on 8 vCPUs (Intel Xeon).", "HSE06 single point of a reference in our DFT code, 2 runs (1 to 2 atoms): 16 to 41 s each on 8 vCPUs (AMD EPYC).", "r²SCAN single point, with a search for lower states, in our DFT code, 4 runs (80 atoms): 56 to 80 s each on 8 vCPUs (AMD EPYC).", "r²SCAN single point of a reference in our DFT code, 2 runs (1 to 2 atoms): 4 to 8 s each on 8 vCPUs (AMD EPYC)."]}